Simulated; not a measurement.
{"formula": "K2HgO2", "space_group": "I4/mmm", "property": "Raman spectrum", "method": {"name": "harmonic modes at Γ, from force constants, Born charges and Raman tensors by perturbation theory in r²SCAN, with Placzek's formula for a powder's areas at 532 nm and 300 K, off resonance", "program": "The DFT code, with our own scripts for the modes, their symmetries and their areas", "known_error": "In our tests on 40 insulators, half of 110 measured Raman lines were met within 1.4%, and nine in ten within 7%; the line of largest area was the one that is measured strongest in 8 of 10 crystals (whose spectra we took from memory), and no efficiency was set against a measured one."}, "notes": ["Strongest means of largest area. Widths aren't calculated, and a narrow line may stand taller.", "Only a few kinds of bond are examined in naming a mode's motion, so it may also stretch others.", "The values leave out spin–orbit coupling.", "The remaining notes are on the crystal's structure and ground state.", "The gap in r²SCAN is typically 20 to 30% too narrow, by our tests."], "caution": "Some of these results are doubtful; see the notes after them.", "values": {"lines_allowed_by_symmetry": 4, "strongest_line_cm-1": 621, "strongest_line_percent_of_area": 62, "strongest_line_efficiency_1e-9_per_cm_per_sr": 230, "total_efficiency_1e-9_per_cm_per_sr": 370, "lines": [{"frequency_cm-1": 81, "symmetry": "Eg", "area_percent_of_strongest": 29, "kinetic_energy_and_motion": "K 61%, O 39%"}, {"frequency_cm-1": 157, "symmetry": "A1g", "area_percent_of_strongest": 6, "kinetic_energy_and_motion": "K 100%"}, {"frequency_cm-1": 180, "symmetry": "Eg", "area_percent_of_strongest": 26, "kinetic_energy_and_motion": "O 61%, K 39%; turns HgO₂ groups"}, {"frequency_cm-1": 621, "symmetry": "A1g", "area_percent_of_strongest": 100, "kinetic_energy_and_motion": "O 100%; stretches Hg–O symmetrically"}], "optical_modes_by_where_symmetry_allows_them": {"Raman": "2A1g + 2Eg", "infrared": "2A2u + 2Eu"}, "mean_electronic_permittivity": 2.98}, "structure": {"cell": {"a": 3.899, "c": 13.957}, "sites": [["K", "4e", 0, 0, 0.3301], ["Hg", "2a", 0, 0, 0], ["O", "4e", 0, 0, 0.141]], "relaxed_in": "r²SCAN", "starting_structure": "a measured one from the Crystallography Open Database"}, "ground_state": {"method": "r²SCAN", "program": "dft", "energy_above_hull_meV_per_atom": 0, "magnetic_order": "none"}, "notes_on_the_results": {"notes": ["In the vibration at 621 cm⁻¹, with the largest move of an atom taken as 0.1 Å, the first-order changes of length include +0.10 Å for Hg–O (1.97 Å long) and −0.10 to −0.01 Å for K–O (2.64 to 2.79 Å long, and changing most at 2.64).", "With a least direct gap of only 2.70 eV in r²SCAN, the Raman strengths are rough, and in our test a gap of 1.2 eV gave ZnO the wrong strongest line. They grow fast as a gap narrows, so any error in the gap shows in them, and a laser of 2.33 eV that is near the real gap, or above it, gives other strengths, by resonance.", "A separate calculation of its harmonic spectrum, by frozen waves, found no imaginary mode at its own wavevectors."]}, "run_times": {"this_property": ["r²SCAN DFPT Γ-point phonons, permittivity and Born charges with their ground state (5 atoms, 147 k-points, further k-points of its own for the field's response): 21 s on 4 vCPUs (AMD EPYC).", "r²SCAN DFPT Raman tensors and χ⁽²⁾ with their ground state (5 atoms, 6×6×6 k-mesh, further k-points of its own for the field's response): 17 s on 16 vCPUs (Intel Xeon).", "Together these used 5.9 vCPU-minutes."]}}